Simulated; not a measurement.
{"formula": "Pu2TiF8", "space_group": "C2/m", "property": "relaxed structure and formation energy", "method": {"name": "r²SCAN+U (U = 1.4 eV on Ti)", "program": "dft", "known_error": "On oxides and halides with a U in our tests, it missed measured formation enthalpies by 0.03 eV per atom and volumes by 1% on average."}, "notes": ["A learned potential took the relaxation's first steps, and DFT finished it. No distortion of lower symmetry was looked for, except any that an order of spins or orbitals brings, so the crystal may be unstable against one.", "The values with spin–orbit coupling rest on a further run, with no atom moved and the spins started along c. All the others leave it out. With Pa to Cm we haven't tested the coupling's effect on the formation energy against measurement, and it can differ much between functionals and between programs.", "The hull is built from a list of measured and predicted phases of these elements, in the same method. Most of those were relaxed by a learned potential and then loosely by DFT, which in a few left the potential's cell as it was.", "The energies of the metals with a U, and of O₂, F₂ and Cl₂, each have a shift that is fitted to measured formation enthalpies.", "In our tests on fluorides of Cr and Co, the method favoured the metal's higher valence by about 0.2 eV per metal atom, which bears on the energy above the hull.", "The density takes Pu's mass number as 244.", "A label such as F1 counts that element's sites, in the structure's order.", "Our list of phases has no other structure of this formula, so none was compared.", "A partly filled 5f shell has several states in r²SCAN, and a calculation can end in one that is up to 0.1 eV per atom above the lowest, with another gap and another ranking of the magnetic orders.", "The moments on plutonium are the spins alone, without the orbital moment, which opposes the spin and is usually as large or larger. The real moments on plutonium, and their order, may be quite different, or they may vanish. With five 5f electrons plutonium's real moment is about 1 μB at most, and with six it is zero, so a larger spin here doesn't mean a larger real moment.", "Plutonium has no stable isotope, so this crystal is radioactive.", "Its gap is called direct or indirect in the zone of the magnetic cell, which is twice as large as the crystal's primitive cell and folds its bands. r²SCAN puts the filled 5f levels of plutonium too high and the empty ones too low, so the real gap may be much wider than r²SCAN's, as it was by 1.5 to 2 eV in our tests of three dioxides.", "r²SCAN+U can choose the wrong magnetic order, or give one to a crystal that really has none."], "caution": "Some of these results are doubtful; see the notes after them.", "structure": {"cell": {"a": 10.099, "b": 7.428, "c": 4.715, "beta": 108.85}, "sites": [["Pu", "4i", 0.3289, 0, 0.6337], ["Ti", "2a", 0, 0, 0], ["F", "4i", 0.1309, 0, 0.7712], ["F", "4i", 0.4174, 0, 0.1937], ["F", "8j", 0.143, 0.1865, 0.2723]], "relaxed_in": "r²SCAN+U (U = 1.4 eV on Ti)", "before_relaxation": {"source": "a calculated one from the Alexandria database", "space_group": "C2/m", "cell": {"a": 10.023, "b": 7.53, "c": 4.786, "beta": 109.61}, "sites": [["Pu", "4i", 0.3314, 0, 0.6416], ["Ti", "2a", 0, 0, 0], ["F", "4i", 0.1253, 0, 0.7711], ["F", "4i", 0.4106, 0, 0.1938], ["F", "8j", 0.1374, 0.1837, 0.2704]]}}, "values": {"formation_energy_eV_per_atom": -3.886, "energy_above_hull_meV_per_atom": 95, "band_gap_eV": 0.14, "gap_is_direct": true, "least_direct_gap_eV": 0.14, "density_g_per_cm3": 6.83, "volume_Å3_per_atom": 15.21, "magnetic_order": "antiferromagnetic", "kind_of_order_is_decided_in_this_method": true, "net_moment_μB_per_formula_unit": 0.0, "formation_energy_with_spin_orbit_eV_per_atom": -3.853, "band_gap_with_spin_orbit_eV": 0.17, "dimensions_of_bonding": 3, "is_polar": false, "nearest_neighbours_Å": {"Ti–F": 1.96, "Pu–F": 2.29}, "neighbours": {"Pu": "8 F at 2.29 to 2.51 Å [distorted PuF₈ triangular dodecahedron]", "Ti": "6 F (2 at 1.96 and 4 at 2.11 Å) [TiF₆ octahedron, angles 82 to 98°]", "F1": "1 Ti at 1.96 Å and 1 Pu at 2.29 Å", "F2": "3 Pu (1 at 2.43, 1 at 2.50 and 1 at 2.51 Å)", "F3": "1 Ti at 2.11 Å and 2 Pu at 2.37 and 2.51 Å"}, "shortest_distances_of_other_pairs_Å": {"Pu–Ti": 3.68}, "lowest_mixture_of_other_formulas": [{"formula": "PuF3", "space_group": "P6_3cm", "share_of_atoms": 0.727, "formation_energy_eV_per_atom": -4.209, "structure_is_by_analogy": true}, {"formula": "TiF2", "space_group": "Fm-3m", "share_of_atoms": 0.273, "formation_energy_eV_per_atom": -3.371, "structure_is_from": "the Materials Project"}], "energy_above_that_mixture_meV_per_atom": 95}, "notes_on_the_results": {"notes": ["Through its 8 F, Pu shares edges with 4 Pu and 1 Ti, and corners with 2 Pu and 3 Ti. Through its 6 F, Ti shares edges with 2 Pu, and corners with 6 Pu.", "The formation energy is relative to distorted δ-Pu (not its usual form, antiferromagnetic in r²SCAN, unlike the real metal), Ti's fitted energy and F₂'s fitted energy.", "Occupations of the d shells' natural orbitals, out of 1 for each spin, with U = 1.4 eV on Ti: Ti, majority 0.99, 0.61, 0.15, 0.11, 0.07 and minority 0.14, 0.11, 0.06 × 2, 0.04.", "The electrons with a U may settle in several states, and this is the lowest that a search found in this cell.", "Spin–orbit coupling changes the gap by at most a third, and on average narrows the direct gaps by under a third of the least one, so the bands are taken not to be inverted by it."]}, "run_times": {"relaxation_and_ground_state": ["The learned potential PET-OMat, first guess at the structure, which DFT may not use (11 atoms): 6 s on 4 vCPUs (AMD EPYC).", "r²SCAN+U single point, 4 runs (spin-polarised): from 21 s (22 atoms, 18 k-points, light settings) to 2.1 min (11 atoms, 60 k-points) on 4 vCPUs, summing to 3.8 min.", "r²SCAN+U single point, 22 runs (spin-polarised): from 10 s (11 atoms, 175 k-points, light settings) to 2.8 min (22 atoms, 300 k-points) on 16 vCPUs, summing to 16 min.", "r²SCAN+U search for the lowest filling of the orbitals, 2 runs (spin-polarised, light settings): 34 s (22 atoms, 9 k-points) and 2.8 min (11 atoms, 18 k-points) on 4 vCPUs (Intel Xeon).", "r²SCAN+U relaxation, 2 runs (spin-polarised): 4.2 min (11 atoms, 224 k-points, 9 steps) and 4.5 min (22 atoms, 300 k-points, 5 steps) on 16 vCPUs (Intel Xeon).", "r²SCAN+U single point with band energies, 3 runs (22 atoms, spin-polarised): from 47 s (48 k-points, bands at 13 k-points) to 4.8 min (300 k-points, bands at 62 k-points) on 16 vCPUs (Intel Xeon), summing to 8.9 min.", "r²SCAN+U+SOC single point with band energies, 2 runs (22 atoms, 48 k-points): 7.4 min (bands at 13 k-points) and 43 min (with a search for the band edges over many further k-points) on 16 vCPUs (Intel Xeon).", "Together these used 23 vCPU-hours."]}}